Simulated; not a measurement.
{"formula": "ZrGeTe3Se", "space_group": "Cmc2_1", "property": "Seebeck coefficient against doping and temperature", "of": {"carriers": "electrons"}, "method": {"name": "Boltzmann equation at a constant relaxation time, on HSE06's bands with spin–orbit coupling, as our own script fitted them to its levels and r²SCAN's", "program": "The DFT code and BoltzTraP2 26.3.1", "known_error": "In our tests on 16 doped crystals with gaps under 1 eV in r²SCAN, it missed 66 measured coefficients by 20 μV/K in the median, and nine in ten by under 70. Our checks add no k-points between the lines that a note describes, so a value can occasionally be off by several times what they show, above all where many bands cross near an edge, as in a supercell."}, "notes": ["Each mass is that of one parabolic band with as many electrons and the same conductivity or Seebeck coefficient. Those are of the electrons alone, and count the undoped crystal's own among them.", "The values without an axis are for grains of all orientations side by side.", "While one sign of carrier conducts, the coefficient depends on how the relaxation time changes with energy, and not on its length. The second set of values has scattering in proportion to the density of states, which in doped crystals missed measurements by more, nearly always falling short, and sometimes had the wrong sign.", "The highest power factor is sought among the dopings of 10¹⁷ to 10²¹ per cm³ that give the coefficient the carriers' own sign, and leave the Fermi level within 0.5 eV of the gap.", "Doping only moves the Fermi level in the static crystal's bands, which is crude at 10²¹ per cm³. Phonon drag and polarons are left out, and whether the crystal can be so doped or so heated isn't calculated.", "The remaining notes are on the crystal's structure and ground state.", "Without spin–orbit coupling, a narrow gap in r²SCAN+rVV10 of a compound of Sb, Te, Hg or Tl can be too wide as well as too narrow."], "caution": "Some of these results are doubtful; see the notes after them.", "values": {"net_doping_per_cm3": [1e+18, 1e+19, 1e+20, 1e+21], "seebeck_coefficient_microvolt_per_K": {"300 K": [-494, -298, -130, -31], "600 K": [-595, -398, -210, -61], "900 K": [-404, -449, -260, -90]}, "seebeck_coefficient_with_scattering_by_density_of_states_microvolt_per_K": {"300 K": [-434, -238, -70, -8], "600 K": [-524, -328, -142, -20], "900 K": [-141, -375, -193, -37]}, "seebeck_coefficient_by_axis_microvolt_per_K": {"a": {"300 K": [-502, -308, -142, -40], "600 K": [-613, -416, -228, -72], "900 K": [-478, -467, -276, -99]}, "b": {"300 K": [-492, -296, -122, -9], "600 K": [-577, -380, -190, -31], "900 K": [-304, -423, -234, -67]}, "c": {"300 K": [-482, -287, -118, -17], "600 K": [-575, -378, -190, -44], "900 K": [-333, -427, -239, -80]}}, "conductivity_over_relaxation_time_1e18_per_ohm_m_s": {"300 K": [0.049, 0.49, 4.4, 26], "600 K": [0.039, 0.39, 3.7, 24], "900 K": [0.047, 0.32, 3.0, 21]}, "conductivity_over_relaxation_time_by_axis_1e18_per_ohm_m_s": {"a": {"300 K": [0.068, 0.68, 6.4, 51], "600 K": [0.061, 0.61, 5.9, 47], "900 K": [0.074, 0.53, 5.2, 41]}, "b": {"300 K": [0.03, 0.3, 2.7, 10], "600 K": [0.023, 0.22, 2.0, 9.3], "900 K": [0.026, 0.16, 1.5, 8.2]}, "c": {"300 K": [0.049, 0.48, 4.1, 17], "600 K": [0.035, 0.35, 3.1, 15], "900 K": [0.04, 0.25, 2.3, 14]}}, "undoped_seebeck_coefficient_microvolt_per_K": {"600 K": -10, "900 K": 3}, "undoped_seebeck_coefficient_with_scattering_by_density_of_states_microvolt_per_K": {"600 K": 380, "900 K": 254}, "undoped_seebeck_coefficient_by_axis_microvolt_per_K": {"a": {"600 K": -215, "900 K": -116}, "b": {"600 K": 162, "900 K": 129}, "c": {"600 K": 119, "900 K": 90}}, "undoped_conductivity_over_relaxation_time_1e18_per_ohm_m_s": {"600 K": 0.0013, "900 K": 0.035}, "undoped_conductivity_over_relaxation_time_by_axis_1e18_per_ohm_m_s": {"a": {"600 K": 0.0017, "900 K": 0.049}, "b": {"600 K": 0.00094, "900 K": 0.023}, "c": {"600 K": 0.0014, "900 K": 0.033}}, "undoped_carriers_of_each_sign_per_cm3": {"600 K": 1.6e+16, "900 K": 5.3e+17}, "fermi_level_above_the_conduction_band_bottom_eV": {"300 K": [-0.08, -0.02, 0.06, 0.25], "600 K": [-0.23, -0.11, 0.02, 0.24], "900 K": [-0.39, -0.23, -0.04, 0.21]}, "conductivity_mass_in_electron_masses": {"300 K": [0.57, 0.58, 0.64, 1.1], "600 K": [0.71, 0.72, 0.77, 1.2], "900 K": [0.89, 0.9, 0.94, 1.4]}, "seebeck_mass_in_electron_masses": {"300 K": [1.0, 1.0, 1.1, 1.0], "600 K": [1.1, 1.1, 1.1, 1.0], "900 K": [1.1, 1.1, 1.1, 1.1]}, "highest_power_factor_over_relaxation_time_1e10_W_per_m_K2_s": {"300 K": 7.5, "600 K": 18, "900 K": 25}, "doping_at_that_power_factor_per_cm3": {"300 K": 1e+20, "600 K": 2e+20, "900 K": 3e+20}, "seebeck_coefficient_at_that_power_factor_microvolt_per_K": {"300 K": -126, "600 K": -158, "900 K": -172}, "gap_of_these_bands_eV": 0.84}, "structure": {"cell": {"a": 3.949, "b": 16.82, "c": 10.538}, "sites": [["Zr", "4a", 0, 0.1559, 0], ["Ge", "4a", 0, 0.275, 0.1925], ["Te", "4a", 0, 0.1196, 0.7156], ["Te", "4a", 0, 0.3918, 0.7002], ["Te", "4a", 0, 0.4756, 0.4779], ["Se", "4a", 0, 0.2392, 0.4211]], "relaxed_in": "r²SCAN+rVV10", "starting_structure": "a calculated one from the Open Quantum Materials Database"}, "ground_state": {"method": "r²SCAN+rVV10", "program": "dft", "energy_above_hull_meV_per_atom": 6, "magnetic_order": "none"}, "notes_on_the_results": {"notes": ["The bands are r²SCAN's, corrected by a fit to HSE06's own levels at 36 k-points. Near the edges the fit misses a point that is left out of it by about 3 meV, on average.", "The bands have a gap of 0.84 eV, against a gap of 0.57 eV in r²SCAN with spin–orbit coupling. HSE06 was made self-consistent on a thin k-mesh, which can widen a narrow gap by about 0.05 eV.", "Within 0.3 eV of their bottom, the conduction bands have minima at the zone-boundary point k = (0, 0, 0.5) (one valley, shared by 2 bands), at the zone-boundary point k = (0, 1, 0) (one valley, in one spin–orbit branch, 0.14 eV higher) and at the zone-boundary point k = (0, 1, 0) (one valley, 0.22 eV higher). Here k is in the reciprocal axes of the conventional cell. Valleys with a barrier of under 15 meV between them count as one. Where the coupling parts the spins, a valley that is named for a point may lie beside it. Where two bands cross, the interpolation can make the crossing look like a valley.", "The sums count the calculated bands' states within 1.2 eV of the band edges, with BoltzTraP2's limit on the Fermi function's argument (fd._FD_XMAX) set to 60. For the second set, our script finds the mean squared velocity at each energy in bins of 0.005 meV, on up to eight randomly shifted k-meshes.", "BoltzTraP2 interpolated the bands from 373 k-points that symmetry leaves distinct, and misses further points near the edges by about 1 meV. The crystal's lattice planes lie up to 10.5 Å apart, so each k-point near a band edge was put on a line of 12 across the zone, at right angles to those planes. As a check, the sums were repeated with lines of half as many, and with a Fourier series that is smoother from one line to the next, each time with other random shifts. That changes the given tables of Seebeck coefficients and conductivities by 3% or less, with a coefficient's size taken as at least 86 μV/K and at most 500.", "The undoped crystal's own electrons and holes change the coefficient by 10 μV/K or more up to 10¹⁸ per cm³ at 900 K, and the second set's often at heavier doping and lower temperature too. Those values hang on the gap, and on giving electrons and holes the same relaxation time.", "The undoped values hang on the gap, and the coefficient above all on the assumption that electrons and holes have the same relaxation time. At 600 K the two sets disagree even in its sign, so the bands alone don't settle it. At 600 K they hold only for a perfect crystal, since a real one's defects can outnumber so few carriers. At 300 K so few carriers cross the gap that they aren't given."]}, "run_times": {"this_property": ["r²SCAN single point, 2 runs (12 atoms): 16 s (48 k-points) and 27 s (120 k-points) on 4 vCPUs (AMD EPYC).", "r²SCAN single point with band energies (12 atoms, 81 k-points, bands at 100 k-points): 27 s on 16 vCPUs (AMD EPYC).", "r²SCAN single point with band energies (12 atoms, 81 k-points, bands at 8 k-points): 27 s on 4 vCPUs (AMD EPYC).", "r²SCAN+SOC single point with band energies, 5 runs (12 atoms, 81 k-points): from 33 s (bands at 7 k-points) to 1.7 min (bands at 68 k-points) on 16 vCPUs, summing to 5.3 min.", "Gaussian-process model of a hybrid's correction to the bands, 3 runs: 1 to 4 s each on 4 vCPUs (Intel Xeon), summing to 7 s.", "HSE06+SOC single point with band energies, 3 runs (12 atoms, 10 k-points, light settings): from 1.7 min (bands at 9 k-points) to 4.4 min (bands at 12 k-points) on 32 vCPUs, summing to 8.9 min.", "r²SCAN+SOC single point with band energies, 3 runs (12 atoms, 81 k-points): from 2.5 min (bands at 77 k-points) to 3.8 min (bands at 78 k-points) on 16 vCPUs (Intel Xeon), summing to 9.1 min.", "BoltzTraP2, band interpolation and Boltzmann transport, 3 runs (12 atoms, 22 bands): from 23 s to 41 s (both of those: 373 irreducible k-points) on 4 vCPUs (AMD EPYC), summing to 99 s.", "BoltzTraP2, band interpolation and search for valleys (12 atoms, 22 bands, 147 irreducible k-points): 10 s on 4 vCPUs (AMD EPYC).", "Together these used 8.9 vCPU-hours."]}}